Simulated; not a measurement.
{"formula": "NaAgReCl6", "space_group": "P-31c", "property": "relaxed structure and formation energy", "method": {"name": "r²SCAN+rVV10", "program": "dft"}, "notes": ["A learned potential took the relaxation's first steps, and DFT finished it. No distortion of lower symmetry was looked for, except any that an order of spins or orbitals brings, so the crystal may be unstable against one.", "The values with spin–orbit coupling rest on a further run, with no atom moved and the spins started along c. All the others leave it out.", "The hull is built from a list of measured and predicted phases of these elements, in the same method. Most of those were relaxed by a learned potential and then loosely by DFT, which in a few left the potential's cell as it was.", "In our tests the cohesive energies of 22 transition metals missed by 0.4 eV per atom on average, and a compound carries its elements' errors in proportion.", "The formation energy is relative to bcc Na, fcc Ag, hcp Re and Cl₂ molecules.", "Our list of phases has no other structure of this formula, so none was compared.", "Its gap is called direct or indirect in the zone of the magnetic cell, which is twice as large as the crystal's primitive cell and folds its bands.", "Without a U, the gap in r²SCAN+rVV10 of a compound with moments on an open d shell can be several times too narrow.", "With spin–orbit coupling a gap in r²SCAN+rVV10 is usually too narrow, so it needn't be nearer the real one than the gap without.", "The magnetic orders were compared without spin–orbit coupling, which is strong on Re, and can change which is lowest.", "r²SCAN+rVV10 can choose the wrong magnetic order, or give one to a crystal that really has none."], "caution": "Some of these results are doubtful; see the notes after them.", "structure": {"cell": {"a": 6.547, "c": 11.329}, "sites": [["Na", "2c", "1/3", "2/3", 0.25], ["Ag", "2b", 0, 0, 0], ["Re", "2d", "2/3", "1/3", 0.25], ["Cl", "12i", 0.0398, 0.3716, 0.6284]], "relaxed_in": "r²SCAN+rVV10", "before_relaxation": {"source": "a calculated one from the Alexandria database", "space_group": "P-31c", "cell": {"a": 6.705, "c": 11.566}, "sites": [["Na", "2c", "1/3", "2/3", 0.25], ["Ag", "2b", 0, 0, 0], ["Re", "2d", "2/3", "1/3", 0.25], ["Cl", "12i", 0.0449, 0.3764, 0.6303]]}}, "values": {"formation_energy_eV_per_atom": -1.141, "energy_above_hull_meV_per_atom": 22, "cohesive_energy_eV_per_atom": 3.38, "band_gap_eV": 1.67, "gap_is_direct": false, "least_direct_gap_eV": 1.73, "density_g_per_cm3": 4.18, "volume_Å3_per_atom": 23.36, "magnetic_order": "antiferromagnetic", "kind_of_order_is_decided_in_this_method": true, "net_moment_μB_per_formula_unit": 0.0, "formation_energy_with_spin_orbit_eV_per_atom": -1.132, "band_gap_with_spin_orbit_eV": 1.47, "dimensions_of_bonding": 3, "is_polar": false, "nearest_neighbours_Å": {"Re–Cl": 2.37, "Na–Cl": 2.7, "Ag–Cl": 2.73}, "neighbours": {"Na": "6 Cl at 2.70 Å [NaCl₆ octahedron, angles 77 to 96°]", "Ag": "6 Cl at 2.73 Å [AgCl₆ octahedron, angles 86 to 94°]", "Re": "6 Cl at 2.37 Å [ReCl₆ octahedron]", "Cl": "1 Re at 2.37 Å, 1 Na at 2.70 Å and 1 Ag at 2.73 Å"}, "shortest_distances_of_other_pairs_Å": {"Na–Re": 3.78}, "lowest_mixture_of_other_formulas": [{"formula": "Ag2ReCl6", "space_group": "R-3", "share_of_atoms": 0.5, "formation_energy_eV_per_atom": -0.827, "structure_is_from": "the Materials Project"}, {"formula": "Na2ReCl6", "space_group": "P2_1/c", "share_of_atoms": 0.5, "formation_energy_eV_per_atom": -1.499, "structure_is_from": "Alexandria"}], "energy_above_that_mixture_meV_per_atom": 22}, "notes_on_the_results": {"notes": ["Through its 6 Cl, Na shares edges with 3 Re, and corners with 6 Ag. Through its 6 Cl, Ag shares corners with 6 Na and 6 Re. Through its 6 Cl, Re shares edges with 3 Na, and corners with 6 Ag.", "Its band edges weren't searched for again with spin–orbit coupling, so its gap with that may be too wide."], "on_the_method": {"known_error": "On compounds with a large volume per atom in our tests, it missed measured formation enthalpies by 0.06 eV per atom and volumes by 1.7% on average. Its competing phases and elements may have used any of our builds. Put on one zero, their energies agreed within 0.13 meV per atom in nine of ten, but about one magnetic run in fifty ended in another state."}}, "run_times": {"relaxation_and_ground_state": ["r²SCAN+rVV10 single point, 5 runs (18 atoms): from 11 s (18 k-points, light settings) to 22 s (18 k-points, spin-polarised, light settings) on 4 vCPUs (Intel Xeon), summing to 89 s.", "r²SCAN+rVV10 single point, 6 runs (spin-polarised): from 5 s (36 atoms, 9 k-points, light settings) to 52 s (36 atoms, 72 k-points) on 16 vCPUs, summing to 2.0 min.", "r²SCAN+rVV10 relaxation (18 atoms, 32 k-points, spin-polarised, 6 steps): 29 s on 16 vCPUs (Intel Xeon).", "r²SCAN+rVV10 single point with band energies, 4 runs (36 atoms, spin-polarised): from 36 s (12 k-points, bands at 15 k-points) to 2.4 min (72 k-points, bands at 59 k-points) on 16 vCPUs, summing to 5.0 min.", "r²SCAN+rVV10+SOC single point with band energies (36 atoms, 12 k-points, bands at 15 k-points): 1.9 min on 16 vCPUs (Intel Xeon).", "Together these used 2.6 vCPU-hours."]}}